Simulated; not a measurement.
{"formula": "RbHSeO4", "space_group": "P2_12_12_1", "property": "lattice thermal conductivity", "of": {"temperature_K": 300}, "method": {"name": "the phonons' Boltzmann equation with three-phonon, four-phonon and isotope scattering, and wave-like tunnelling between branches, on forces from r²SCAN", "program": "The DFT code, phono3py 4.13 and FourPhonon 1.3, with our own scripts for the force constants", "known_error": "In our tests near 300 K, some in PBEsol, crystals that were too anharmonic for this method or had imaginary modes came out at 0.3 to 4 times the measured value."}, "notes": ["The crystal is taken as perfectly ordered, and any mixing of its elements on one kind of site, as in a solid solution, would usually lower the conductivity, and greatly if their masses differ widely.", "Wavevectors q are in the reciprocal axes of the conventional cell.", "The remaining notes are on the crystal's structure and ground state.", "The gap in r²SCAN is typically 20 to 30% too narrow, by our tests."], "caution": "Some of these results are doubtful; see the notes after them.", "structure": {"cell": {"a": 4.596, "b": 7.524, "c": 12.95}, "sites": [["Rb", "4a", 0.1817, 0.0493, 0.3777], ["H", "4a", 0.2176, 0.828, 0.6133], ["Se", "4a", 0.2307, 0.4613, 0.8746], ["O", "4a", 0.0166, 0.6727, 0.3299], ["O", "4a", 0.0292, 0.8202, 0.5722], ["O", "4a", 0.078, 0.5751, 0.7832], ["O", "4a", 0.1575, 0.4188, 0.4709]], "relaxed_in": "r²SCAN", "starting_structure": "a calculated one from the Materials Project"}, "values": {"conductivity_W_per_m_K": null}, "ground_state": {"method": "r²SCAN", "program": "dft", "energy_above_hull_meV_per_atom": 0, "magnetic_order": "none"}, "notes_on_the_results": {"notes": ["The conductivity isn't settled, since the calculation gives its phonons a mean width of 12.7% of their frequencies, which is too wide for the method, whose limit is 8%. That width may be the method's error, since the crystal has stiff bonds, with phonons up to 2850 cm⁻¹, and where such bonds swing, as in a molecular ion, this method can overstate four-phonon scattering. Without four-phonon scattering, whose calculated rates are unsure once they are so high, the mean width would be 5.1%. The fitted force constants give no imaginary phonon.", "The solution itself came to 0.71 W/(m K), as a mean over directions. That and the figures below may be far off, and count as no values. In our tests, crystals that were too anharmonic mostly came out at 0.4 to 0.9 times their measured conductivities, but CuI at 4 times. The force constants were fitted to the forces in 70 randomly displaced supercells, with Born charges found by perturbation theory with r²SCAN.", "By direction, the solution came to 0.97 W/(m K) along a, 0.57 along b and 0.58 along c.", "The heat capacity is 1.76 MJ/(m³ K). In displacements as large as classical thermal motion's, the cubic forces are 17% of the harmonic ones. The strongest bonds set that figure, which says little of a loosely held atom. Over all the modes, most of which carry little heat, the phonons' widths are on average 12.7% of their frequencies, and would be 5.1% without four-phonon scattering. Four-phonon collisions make 40% of the scattering of those that carry the heat.", "Half of the heat is carried by phonons below 32 cm⁻¹, and nine tenths below 330, in a spectrum that reaches 2850 and whose widest gap runs from 1276 to 2715. Half is carried by free paths of over 2.5 nm, in modes that hold 1.5% of the heat capacity. Half is carried by phonons that are faster than 1.4 km/s, and half by those that live longer than 1.6 ps. These medians follow whichever modes still carry the heat, so more scattering can raise them.", "By frequency, in steps of 50 cm⁻¹ from zero, the shares of the heat are 61, 13, 2, 5, 0, 0, 10 and 5%, with 4% above 400. By branch, counted from the lowest at each wavevector, the first 6 carry 19, 16, 17, 4, 2 and 2%, and the other 78 together 40%.", "These are the 8 modes with the largest shares of the heat on this mesh of 231 wavevectors, each with its number of equivalent wavevectors, its frequency, speed and lifetime, and their joint share: branch 3 at q = (1/11, 1/7, 0), ×4, 27 cm⁻¹, 2.9 km/s, 9.4 ps, 6.0%; branch 3 at q = (1/11, 0, 0), ×2, 23 cm⁻¹, 3.2 km/s, 9.3 ps, 4.3%; branch 2 at q = (0, 1/7, 0), ×2, 10 cm⁻¹, 1.4 km/s, 35 ps, 2.9%; branch 1 at q = (0, 1/7, 0), ×2, 7 cm⁻¹, 1.4 km/s, 37 ps, 2.9%; branch 1 at q = (1/11, 1/7, 1/3), ×8, 22 cm⁻¹, 1.7 km/s, 4.6 ps, 2.2%; branch 3 at q = (0, 1/7, 0), ×2, 21 cm⁻¹, 3.1 km/s, 5.4 ps, 2.1%; branch 2 at q = (1/11, 1/7, 1/3), ×8, 23 cm⁻¹, 2.1 km/s, 2.8 ps, 2.0%; branch 2 at q = (1/11, 1/7, 0), ×4, 19 cm⁻¹, 2.1 km/s, 5.0 ps, 1.8%. The modes nearest Γ also stand for the longer waves that the mesh misses, so their shares, and those of the lowest frequencies, depend on the mesh. The four-phonon rates are sampled at random, so the lifetime and share of a mode that is scattered mostly that way can be far off.", "It would be 34% higher without four-phonon scattering, the same with one isotope of each element, and the same by relaxation times. Tunnelling between modes gives 59% of it, or 0.42 W/(m K), which is left out of the shares of the heat above. Our own correction for the longest sound waves, which phono3py's mesh samples poorly, gives 5% of the conductivity. In grains of 100 nm, whose walls scatter every phonon, it is 0.68 W/(m K), or 96% as much. That includes 0.42 W/(m K) of tunnelling, which was calculated again with the walls' scattering added to the modes' widths. Of the heat in those grains, tunnelling aside, half is carried below 37 cm⁻¹ and nine tenths below 339, and the lowest three branches carry 48%. With tunnelling, the conductivity within such a grain is 0.94 W/(m K) along a, 0.54 along b and 0.57 along c. Tunnelling isn't calculated again for the mean values without four-phonon scattering and with one isotope of each element, but is held at 0.42 W/(m K).", "By the fitted force constants, the lowest optical mode at Γ is 25 cm⁻¹, moving the atoms mostly along b, with 39% of its kinetic energy on Rb, 34% on Se and 26% on O; and the lowest mode of the waves that double the cell, at q = (0, 0, 1/2), is 15 cm⁻¹, moving the atoms mostly along b, with 38% of its kinetic energy on Rb, 34% on Se and 27% on O. Under 40 cm⁻¹ the fit can be off by tens of cm⁻¹, and can hide a weak instability. A mode can be low because its atoms are heavy, so these shares needn't show which atom is held most loosely.", "At 300 K its phonons are strongly damped. Heat then also shifts their frequencies, which is left out, and can change the value by a third or more. The widths and the four-phonon share may be too high, and the conductivity too low, since the crystal has stiff bonds, with phonons up to 2850 cm⁻¹, and where such bonds swing, as in a molecular ion, this method can overstate four-phonon scattering. Hydrogen's zero-point motion is large, and its effect on the force constants is left out. In our test, r²SCAN gave LiH 1.5 times its measured conductivity, and NaH 3 times a pressed pellet's.", "In its harmonic spectrum, by frozen waves, a mode at Γ or on the zone's boundary is too soft, beside the calculation's noise, to be sure of its frequency or that it's real."]}, "run_times": {"this_property": ["Drawing of randomly displaced supercells: 3 s on 4 vCPUs (AMD EPYC).", "r²SCAN single point, 66 runs: from 10 s (84 atoms, 3 k-points) to 61 s (140 atoms, 6 k-points) on 16 vCPUs, summing to 24 min.", "r²SCAN single point, 8 runs (84 atoms, 2 k-points): 23 to 27 s each on 4 vCPUs (Intel Xeon), summing to 3.3 min.", "r²SCAN DFPT permittivity and Born charges with their ground state (28 atoms, 24 k-points, further k-points of its own for the field's response): 27 s on 16 vCPUs (Intel Xeon).", "phono3py and FourPhonon, phonon Boltzmann transport with three-phonon scattering and randomly sampled four-phonon processes, after a fit of force constants to given forces (28 atoms, 231 three-phonon q-points): 7.4 min on 16 vCPUs (AMD EPYC).", "Together these used 8.8 vCPU-hours."]}}